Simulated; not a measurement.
{"formula": "Zr3PdAl3Si2", "space_group": "P-62m", "property": "Bader charges", "method": {"name": "r²SCAN, with Bader's analysis of the density", "program": "our DFT code", "known_error": "In our tests on over 100 crystals, our DFT code's and VASP's mean charges of an element differed by 0.01 e in the median, and by about 0.3 e at most, in perchlorates, where our DFT code's match a calculation with all the electrons."}, "notes": ["A Bader charge is not an oxidation state: in a salt it's usually smaller, and in an alloy it also counts how the atoms share the space.", "Our own script averages the atoms' charges, and gives any maximum of the density on a bond between two like atoms of a non-metal or metalloid to those atoms.", "Electrons between the atoms, as in an electride, count as an atom's unless the density has a maximum there."], "caution": "The crystal's structure or ground state is in some doubt; see the notes after the results.", "values": {"mean_charges_e": {"Zr": 1.37, "Pd": -3.12, "Al": 1.33, "Si": -2.48}, "mean_basin_volumes_Å3": {"Zr": 15.0, "Pd": 28.1, "Al": 9.4, "Si": 25.7}}, "structure": {"cell": {"a": 6.715, "c": 3.909}, "sites": [["Zr", "3f", 0.4213, 0, 0], ["Pd", "1a", 0, 0, 0], ["Al", "3g", 0.7541, 0, 0.5], ["Si", "2d", "1/3", "2/3", 0.5]], "relaxed_in": "r²SCAN", "starting_structure": "a calculated one from the Alexandria database"}, "ground_state": {"method": "r²SCAN", "program": "our DFT code", "energy_above_hull_meV_per_atom": 76, "magnetic_order": "ferromagnetic", "kind_of_order_is_decided_in_this_method": false}, "notes_on_the_results": {"notes": ["The remaining notes are on the crystal's structure and ground state.", "The magnetic order is undecided, since the lowest states are too close to rank with confidence. DFT often gives a metal weak moments that the real one lacks, so this one's may not be real."]}, "run_times": {"this_property": ["Our DFT code, r²SCAN single point with Bader charges (9 atoms, 832 k-points, spin-polarised): 94 s on 4 vCPUs (Intel Xeon)."]}}